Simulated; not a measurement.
{"formula": "CaPt3B", "space_group": "P-6m2", "property": "orbital make-up of the electronic states", "method": {"name": "r²SCAN, with Löwdin's projections of the states", "program": "our DFT code", "known_error": "In our tests on 61 crystals, our DFT code and VASP agreed within 0.05 eV on a centre and 1 point on a share nine times in ten, but another choice of orbitals often changes a share by 10 to 60% of itself, and typically moves a centre by 0.1 eV, or by 0.3 for an early metal's d and 0.7 for a metal's p."}, "notes": ["Our DFT code projects the states on free atoms' orbitals, made orthogonal by Löwdin's method, and our own script averages over energy, so counts and shares are approximate.", "A shell's centre is the mean energy of the middle 80% of its filled states, over all its element's atoms, and its marks are the means around their 10% and 90% points. Its count includes its share of the bonds, so a formally empty shell has one too.", "Energies are from the Fermi level, and states are counted down to −12 eV, or −17 for B 2p. A shell may have gaps between its marks, so its centre is a mean and needn't be a level. Weight in a distant band can pull a mark far out, and the centre too.", "Densities of states are of both spins, and are converged to about 5%, except beside narrow peaks and in dips. Those at the Fermi level are averaged over about 0.1 eV, so beside a steep edge they take in its tail.", "The rest of the states lies in shells that aren't named, such as most elements' outer s, or in no orbital, as between the atoms. Most metals' empty p shells aren't projected on, so their neighbours' counts and shares take in part of that weight.", "The empty d shell of Ca is projected on for the shares, and not for the counts.", "The d shell of Ca is wide enough to take in part of the neighbours' states, so its weight at the Fermi level can be too high.", "These states are calculated without spin–orbit coupling, which would split Pt 5d."], "structure": {"cell": {"a": 5.455, "c": 3.002}, "sites": [["Ca", "1a", 0, 0, 0], ["Pt", "3k", 0.5028, 0.4972, 0.5], ["B", "1c", "1/3", "2/3", 0]], "relaxed_in": "r²SCAN", "starting_structure": "a calculated one from the Open Quantum Materials Database"}, "values": {"filled_shells": {"Pt 5d": {"electrons_per_atom": 9.0, "centre_eV": -3.93, "lower_mark_eV": -6.4, "upper_mark_eV": -1.9}, "B 2p": {"electrons_per_atom": 2.6, "centre_eV": -5.45, "lower_mark_eV": -7.9, "upper_mark_eV": -1.5}}, "states_at_the_fermi_level_per_eV_per_atom": 0.14, "mean_states_per_eV_per_atom_in_ranges_from_the_fermi_level": {"−1.5 to 0 eV": 0.31, "−0.3 to 0 eV": 0.14, "0 to 0.3 eV": 0.14, "0 to 1.5 eV": 0.33}, "shares_at_the_fermi_level_percent": {"Pt 5d": 35, "Ca 3d": 15, "B 2p": 11, "the rest": 39}, "states_at_the_fermi_level_per_eV_per_atom_of_its_element": {"Ca 3d": 0.1, "Pt 5d": 0.078, "B 2p": 0.078}}, "ground_state": {"method": "r²SCAN", "program": "our DFT code", "energy_above_hull_meV_per_atom": 19, "magnetic_order": "none"}, "notes_on_the_results": {"notes": ["Within 1.5 eV of the Fermi level the density of states, per eV and atom and averaged over about 0.1 eV, is highest (0.50) at +0.50 eV. Within 1.5 eV of the Fermi level it is lowest (0.13) at +0.05 eV."]}, "run_times": {"this_property": ["Our DFT code, r²SCAN single point with density of states, 2 runs (5 atoms, 768 k-points, 4,312-point k-mesh for the density of states): 42 s each on 4 vCPUs (Intel Xeon).", "Of these, the runs added for the analysis of the shells (methods run: r²SCAN) used 2.8 vCPU-minutes.", "Of these, the runs added for the analysis of the Fermi level (methods run: r²SCAN) used 2.8 vCPU-minutes.", "A calculation may also rest on runs that weren't added for it."]}}